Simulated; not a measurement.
{"film": "amorphous In–Ga oxide (In:Ga = 1:1)", "defect": "an oxygen vacancy", "method": "Plane-wave PAW DFT in VASP 6.6.1, with the potentials In_d, Ga_d_GW, Zn, O and H, at 450 eV, in a periodic amorphous cell of about 72 metal atoms, made self-consistent at the one k-point (¼, ¼, ¼). Each run begins with a rough one in PBEsol, which in a charged cell gives a BRMIX warning, as it starts from neutral atoms. Every run is a single point at a structure that r²SCAN relaxed in our DFT code, in a cell that a learned potential had quenched. A defect's structure is a minimum from a search about one site. It needn't be the lowest there, nor its charge the stable one. The cell has one defect for about 100 O, and a uniform background cancels any charge. Its O are matched to the perfect film's by the least movement, which also names any vacant site, and a distance from the defect is from the nearest of that site and its H. r²SCAN and LAK are meta-GGAs, and HSE06 is a screened hybrid. A shift is a core electron's binding energy, as XPS sees it, less its element's mean in the perfect cell. An initial-state shift has no hole, and is that of the depth of r²SCAN's 1s level, for the metals too. A shift with the hole comes from the cost in total energy of taking an electron from one atom's O 1s, In 3d, Ga 2p or Zn 2p shell and out of the cell, while the valence electrons relax, without spin, and the atoms and the other core electrons are held. That cost less the 1s level's depth is set against its mean over eight O, or two atoms of that metal, drawn at random from the perfect cell, and the difference is added to the initial-state shift. A defect's cell is aligned with the perfect one on the levels of the half of the atoms that lie furthest from the defect. The atoms described are any hydroxyl's O, the nearest metal to any H on metal and, where electrons are trapped, the nearby metal or pair of metals whose spheres gain most s electrons in r²SCAN. Beside an H, those must also match the metals that hold the electrons in our DFT code. If that leaves no O or no metal, the most changed one is added, which is that within 4 Å whose 1s level the defect moves most, up or down. In, Ga and Zn count as bonded to O within 2.65, 2.35 and 2.5 Å, and to H within 2.45, 2.2 and 2.25, and H to O within 1.3.", "film's_making": "The film is modelled by 8 cubic, periodic and stoichiometric cells of 180 atoms, with no surface and no hydrogen of their own. A learned potential cooled each from a melt, at 10 K/ps from 1,900 to 700 K, at no pressure. r²SCAN relaxed the cells to zero pressure, though a cube keeps a shear stress of about 1 GPa, and aged them: it put a vacancy (neutral, and +2) or a proton at each O, or a hydride beside each metal atom, relaxed, undid that and relaxed again, and kept any form that was over 0.04 eV lower with no O–O or metal–metal bond. A wider search can still find lower ones. A sputtered or ALD film isn't made so, and its structure may differ.", "known_errors": "An initial-state shift can have the wrong sign beside a defect: in our first 450 or so defects, r²SCAN's hole added 0.4 to 1.0 eV at a hydroxyl, and took 0.3 to 1.0 eV from a metal with trapped electrons, 0.2 ± 0.1 from a hydride's metal and 0.1 ± 0.2 from an O beside a vacancy. Beside a charged defect that was alone, with no free carriers, the shifts would be roughly 0.2 eV higher for each positive charge and lower for each negative one, which can be 100% of them, and that isn't added. The few drawn atoms leave the zero of the shifts with a hole unsure by about 0.04 eV, or 8% of a shift of 0.5 eV. In five defects' cells, a cutoff of 600 eV or four k-points moved r²SCAN's shifts by at most 0.01 eV, or 2% of their mean size. Between gases, such shifts were within about 5% of those of PySCF with all electrons, though each metal had only two or three gases. No larger cell was tried, and no second code has repeated a film.", "lab_check": "Against hydroxyls' measured O 1s shifts in eight crystalline hydroxides and oxyhydroxides, r²SCAN's were 14% (0.16 eV) off on average, mostly too small, which passes our bar of 25%. LAK's and HSE06's were 12% off. In amorphous InGaZnO₄, ZnGa₂O₄ and ZnAl₂O₄, seven separations of O 1s from a metal's line, less the same in that metal's own oxide, were 92% (0.23 eV) off in r²SCAN, which misses that bar, though the sources themselves scatter by 0.1 to 0.3 eV. The shifts of metal–metal bonds in GaSe and InSe had the right sign and were 33% too small, but are too few for a test. No shift at a vacancy or a hydride was checked.", "series": "XPS shifts: oxygen vacancies in amorphous In–Ga oxide (In:Ga = 1:1)", "cell": {"name": "cell 1, site 163", "atoms_with_no_defect": "In36 Ga36 O108", "side_Å": 13.14, "film's_density_g/cm³": 6.02}, "charge": "0", "metals_about_the_vacant_site_in_the_perfect_film": "Ga3", "atoms_within_4_Å_of_the_defect_or_described_below,_by_their_numbers_in_this_cell,_xyz_in_Å": "the vacant site: 0.00 0.00 0.00; Ga 53: -0.85 0.50 -1.15; Ga 42: 0.39 1.47 0.80; Ga 46: 1.59 -1.85 -0.60; O 150: 2.51 -0.34 0.16; O 109: 0.42 0.56 -2.52; O 153: 0.95 -2.42 1.05; O 96: 0.10 -2.34 -1.56; O 169: 1.31 1.01 2.39; O 166: -2.27 -0.57 -1.75; O 165: 1.29 2.63 -0.40; O 136: -1.13 2.21 1.72; In 3: 1.94 -0.94 2.15; O 110: -1.76 2.23 -1.24; O 75: -1.79 -1.35 2.21; Ga 48: 1.47 2.05 -2.14; In 7: -2.07 0.66 2.70; In 8: -3.36 -1.22 -0.08; O 144: -3.50 0.68 0.89", "atoms": [{"line": "O 1s of atom 150", "is": "the most changed O within 4 Å", "neighbours_(and_how_many_O_each_metal_has)": "Ga at 1.92 Å (4 O), In at 2.12 Å (5 O), In at 2.15 Å (5 O)", "from_the_defect_Å": 2.53, "in_the_perfect_film": "Ga at 2.02 Å (5 O), In at 2.07 Å (5 O), In at 2.10 Å (5 O)", "moved_from_there_Å": 0.3, "initial-state_shift_in_r²SCAN_eV": -0.07, "of_which_the_change_from_the_perfect_film_eV": 0.54, "shift_with_the_hole_eV": {"r²SCAN": -0.3, "LAK": -0.31, "HSE06": -0.31}}, {"line": "Ga 2p of atom 53", "is": "a metal with a share of the trapped electrons", "neighbours": "O at 1.87, 1.87 and 1.96 Å; nearest metal Ga at 2.50 Å", "from_the_defect_Å": 1.51, "in_the_perfect_film": "O at 1.82, 1.83, 1.84 and 1.89 Å; nearest metal Ga at 2.99 Å", "moved_from_there_Å": 0.36, "s_electrons_gained_in_r²SCAN": 0.1, "initial-state_shift_in_r²SCAN_eV": 0.03, "of_which_the_change_from_the_perfect_film_eV": 0.04, "shift_with_the_hole_eV": {"r²SCAN": -0.48, "LAK": -0.51, "HSE06": -0.53}}, {"line": "Ga 2p of atom 42", "is": "a metal with a share of the trapped electrons", "neighbours": "O at 1.89, 1.90 and 1.92 Å; nearest metal Ga at 2.50 Å", "from_the_defect_Å": 1.72, "in_the_perfect_film": "O at 1.85, 1.86, 1.88 and 1.90 Å; nearest metal Ga at 3.06 Å", "moved_from_there_Å": 0.24, "s_electrons_gained_in_r²SCAN": 0.08, "initial-state_shift_in_r²SCAN_eV": 0.08, "of_which_the_change_from_the_perfect_film_eV": 0.14, "shift_with_the_hole_eV": {"r²SCAN": -0.43, "LAK": -0.47, "HSE06": -0.47}}], "other_atoms_within_4_Å": {"columns": "the atom (and its neighbours), its distance from the defect in Å, its initial-state shift in r²SCAN, and the change in that from the perfect film, in eV", "rows": ["Ga 46 (4 O, was 5 O) 2.51 0.05 0.33", "O 109 (InGa2) 2.62 -0.03 -0.19", "O 153 (In2Ga) 2.80 -0.05 0.39", "O 96 (In2Ga) 2.82 0.31 0.42", "O 169 (In2Ga) 2.90 -0.04 0.07", "O 166 (InGa2) 2.92 0.30 -0.11", "O 165 (InGa2) 2.96 -0.03 -0.12", "O 136 (InGa2) 3.02 -0.14 -0.07", "In 3 (5 O) 3.05 -0.07 0.24", "O 110 (Ga3) 3.10 0.10 -0.37", "O 75 (In3) 3.14 -0.58 0.10", "Ga 48 (4 O) 3.30 -0.11 -0.12", "In 7 (5 O) 3.47 0.07 -0.02", "In 8 (5 O) 3.58 0.01 -0.07", "O 144 (In3Ga) 3.68 0.56 -0.08"]}, "initial-state_shifts_in_r²SCAN_of_the_cell's_107_O": {"mean_change_from_the_perfect_film_of_the_11_within_4_Å_eV": 0.05, "greatest_eV": {"here": 1.0, "at_the_same_sites_in_the_perfect_film": 0.97}, "number_over_+0.8_eV": {"here": 2, "at_the_same_sites_in_the_perfect_film": 2}}, "mean_seconds_for_one_hole_on_16_vCPUs,_with_the_last_two_starting_from_r²SCAN's_orbitals": {"the start in PBEsol": 339, "r²SCAN": 519, "LAK": 704, "HSE06": 3472}, "run_times": ["r²SCAN ground state, with core levels and field gradients, in VASP, 2 runs (179 to 180 atoms): 489 to 832 s each on 16 vCPUs (AMD EPYC, Intel Xeon).", "single points with a core hole in r²SCAN, then LAK, then HSE06, in VASP, 3 runs (179 atoms): 4,539 to 5,643 s each on 16 vCPUs (AMD EPYC).", "LAK ground state, with core levels and field gradients, in VASP (179 atoms): 1,090 s on 16 vCPUs (AMD EPYC).", "HSE06 ground state, with core levels and field gradients, in VASP (179 atoms): 4,069 s on 16 vCPUs (AMD EPYC)."]}